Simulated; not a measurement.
{"property": "core-level binding energies and their shifts (XPS)", "surface": "GaN(10-10), with one NH₂ on each top Ga and one H on each top N", "species": "AcOH (acetic acid), after a reaction on the surface. It is split into C2H3O2 (with no bond to the surface) and H (bonded to the surface's N). Within the adsorbate 1 O–H bond opened.", "structure_from": "r²SCAN+rVV10 in our DFT code relaxed it, after a search with a learned potential. That search was for the whole adsorbate and met this product on the way, so other products may lie lower, and the barrier to it wasn't calculated. In that functional it lies at -1.27 eV from the clean slab and the free adsorbate.", "series": ["Core levels of the products of the adsorption of AcOH on GaN(10-10), changing how the surface is ended"], "slab": "The slab was cut from the bulk crystal, with 4 bilayers and the same ending on its back. That and the lowest 2 bilayers are held. The best arrangements from annealing with the learned potential PET-MAD-S were at most 0.01 eV lower in DFT. Here its cell has 48 Ga, 60 N, 40 H, 2 C and 2 O in all, on 0.99 nm², which makes 1.01 of the added species per nm².", "definition": "A binding energy is the energy that takes one electron out of that atom's core shell, with the other electrons relaxed and the nuclei held, as in the main line of an X-ray photoelectron spectrum (XPS). It counts from the clean face's vacuum level, with the substrate's own lines held where they are on the clean face, as spectra are aligned in practice. A measured spectrum counts from the sample's Fermi level, and so lies several eV lower, so it's the distances between the lines here, the substrate's included, that compare with one. A shift is this line less the other, so that a positive one is a higher binding energy. Its initial-state part is the change in the depth of the shell's Kohn–Sham level without a hole, and its final-state part is the rest, which is negative where the hole is better screened. Satellites, multiplets and vibrations are left out.", "method": "Plane-wave PAW DFT in VASP 6.6.1, in r²SCAN, HSE06 and PBEsol, all on that one structure, with a cutoff of 450 eV, real-space projectors, Gaussian smearing of 0.05 eV, the Γ point, and the Coulomb kernel cut off across the vacuum. The PAW files are Ga_d, N_GW, H, C and O. Each energy is the difference of two self-consistent total energies, with and without the hole (ΔSCF). The hole is spherical and has no spin, and the rest of the core is frozen. The runs have no spin. The electron leaves the slab. Our own classical correction turns the thin slab, with a hole in every cell, into a thick solid with one hole. It treats the hole as a charge in a layered dielectric (after Komsa and Pasquarello, Phys. Rev. Lett. 110, 095505, 2013), whose permittivity is the slab's own answer to a field in r²SCAN. With a hole the bands' fillings are held, with few or no empty bands, so VASP's warnings of too few bands and of their order are expected. The energy is minimised until a step gains under 3 meV, or for at most 16 steps (twice, if those still gain over 30), in PBEsol from the ground state's orbitals, and then in each other functional from the last one's. That aims at the state which grows out of the ground state, though where the hole pulls an empty level down, electrons can drift into it. Charges are Bader's, from critic2, and count the hole's own. They're only a rough guide to a shift, since a hole makes its atom's basin swell, and the border between two atoms of one element moves easily. So a species' gain of Bader electrons overstates what the hole draws from the slab, most of all where its atom is bonded to the surface. A bond here is a distance within about 0.4 Å of the sum of two covalent radii.", "scale": "The calculation gives only differences, so each functional is made to match one measured line of each element, which no shift depends on: O 1s at 539.9 eV in H2O gas (as given by Ozaki et al., 2016); C 1s at 290.84 eV in CH4 gas (as given by Wang and Chong, 2025); N 1s at 405.52 eV in NH3 gas (as given by Jana and Herbert, 2023); Ga 2p3/2 at 1116.4 eV from the Fermi level in gallium (as given by the X-Ray Data Booklet), with HSE06 made to match r²SCAN on GaMe3 gas instead. ", "known_errors": "Our lab check was on OH, water and small molecules on oxides, half of them on TiO₂. r²SCAN missed 14 measured shifts between two lines of one element in one sample by 0.30 eV on average, or 11% of their mean size (HSE06 by 0.31 eV and PBEsol by 0.29 eV), and by 1.1 at most, and had the right sign in 14 of the 14 of 0.2 eV or more. It missed 4 distances between lines of unlike elements by 0.34 eV on average, or 0.16% (HSE06 by 0.26 eV and PBEsol by 0.53 eV), and by 0.5 at most. That met our own marks. It had no case like this one, with such a species on this sort of substrate, so these values' errors may be larger. The scale of Ga is set in a metallic crystal, and carries over to other materials less well. On such scales r²SCAN's binding energies of gases were off from measurements by -0.1 to +0.1 eV for Sn, -1.2 to -0.3 eV for Ti, -1.1 to -0.3 eV for Cr, +0.3 to +0.4 eV for Fe and +0.2 to +0.9 eV for Co (at most 0.3%), and no other element was tested. A distance between such a line and another element's has that error too, and shifts between like compounds should be surer. On the molecules by which we chose the PAW files, r²SCAN's shifts differed on average from those of all-electron PySCF, whose whole core relaxes, by 0.03 eV for O (2%; 8 molecules; 0.05 eV in the final-state part alone), 0.05 eV for C (1%; 10 molecules; 0.03 eV in the final-state part alone), 0.04 eV for N (1%; 8 molecules; 0.02 eV in the final-state part alone) and 0.04 eV for Ga (2%; 4 molecules; 0.29 eV in the final-state part alone). In tests on a few insulators and semiconductors, a line moved by 0.03 eV on average and 0.16 at most with the holes twice as far apart, at the same coverage (21 holes, in PBEsol); by 0.03 eV on average and 0.10 at most with a thicker slab (9 holes, in PBEsol); by 0.01 eV on average and 0.08 at most with a finer k-mesh (15 holes, in PBEsol); by 0.03 eV on average and 0.13 at most with a cutoff of 600 eV and exact projectors (9 holes, in r²SCAN). Between our thin slabs of one compound, the distance of the substrate's own lines from each other varies by up to about 0.4 eV (0.7 in SrTiO₃). No shift of a surface species from a free molecule was checked against measurements, and such a one also has the error of the face's vacuum level. The lines are for this coverage, and include the field of the species in the other cells. In three PBEsol tests outside metals, a quarter of the coverage moved a line by 0.14 to 0.37 eV, or 14 to 27% of the species' change to the vacuum level. A line also depends on its structure: bonds 0.02 Å shorter moved one molecule's Hf 4f by 0.22 eV.", "substrate": {"about": "Its own lines are of a hole on one atom near the clean slab's middle, which is only 6 Å under its outermost atoms, moved by their initial-state shifts to the mean of that element's atoms there.", "binding_energy_eV": {"Ga 2p3/2": {"r²SCAN": 1121.02, "HSE06": 1121.1, "PBEsol": 1120.82}, "N 1s": {"r²SCAN": 401.07, "HSE06": 401.18, "PBEsol": 401.23}}, "electronic_permittivity_in_the_slab's_middle_in_r²SCAN": 5.3, "change_of_the_vacuum_level_from_the_clean_face's_in_r²SCAN_eV": 0.25}, "lines": [{"line": "O 1s", "atom": "O1", "which_is": "O in C2H3O2 (which has no bond to the surface), bonded to C", "atoms_like_it_with_itself": 2, "bond_lengths_ang": {"C": [1.25]}, "hydrogen_bonds": ["accepted from N, 2.05 Å from the H", "accepted from N, 2.14 Å from the H"], "height_over_the_clean_face's_outermost_heavy_atom_ang": 0.8, "binding_energy_eV": {"r²SCAN": 534.94, "HSE06": 534.9, "PBEsol": 535.01}, "shifts": [{"from": "free AcOH's O bonded to C", "eV": {"r²SCAN": -3.24, "HSE06": -3.29, "PBEsol": -3.25}, "initial-state_part_in_r²SCAN_eV": -1.36, "final-state_part_in_r²SCAN_eV": -1.88}], "in_r²SCAN": {"bader_charge_without_and_with_the_hole_e": [-1.28, -0.73], "species'_gain_of_bader_electrons_with_the_hole": 0.13, "range_of_the_like_atoms'_initial-state_shifts_from_this_one_eV": [0.0, 0.14], "correction_for_the_hole's_images_already_included_eV": 3.98}}, {"line": "C 1s", "atom": "C2", "which_is": "C in C2H3O2 (which has no bond to the surface), bonded to 2 O and C", "atoms_like_it_with_itself": 1, "bond_lengths_ang": {"O": [1.25, 1.27], "C": [1.52]}, "height_over_the_clean_face's_outermost_heavy_atom_ang": 1.4, "binding_energy_eV": {"r²SCAN": 292.06, "HSE06": 292.29, "PBEsol": 291.95}, "shifts": [{"from": "free AcOH's C bonded to 2 O and C", "eV": {"r²SCAN": -3.2, "HSE06": -3.18, "PBEsol": -3.21}, "initial-state_part_in_r²SCAN_eV": -1.42, "final-state_part_in_r²SCAN_eV": -1.78}], "in_r²SCAN": {"bader_charge_without_and_with_the_hole_e": [1.68, 0.46], "species'_gain_of_bader_electrons_with_the_hole": 0.15, "correction_for_the_hole's_images_already_included_eV": 4.05}}, {"line": "C 1s", "atom": "C3", "which_is": "C in C2H3O2 (which has no bond to the surface), bonded to 3 H and C", "atoms_like_it_with_itself": 1, "bond_lengths_ang": {"H": [1.09, 1.09, 1.09], "C": [1.52]}, "height_over_the_clean_face's_outermost_heavy_atom_ang": 2.7, "binding_energy_eV": {"r²SCAN": 289.16, "HSE06": 289.23, "PBEsol": 289.14}, "shifts": [{"from": "free AcOH's C bonded to 3 H and C", "eV": {"r²SCAN": -2.41, "HSE06": -2.38, "PBEsol": -2.42}, "initial-state_part_in_r²SCAN_eV": -1.08, "final-state_part_in_r²SCAN_eV": -1.33}], "in_r²SCAN": {"bader_charge_without_and_with_the_hole_e": [0.03, -1.1], "species'_gain_of_bader_electrons_with_the_hole": 0.1, "correction_for_the_hole's_images_already_included_eV": 4.32}}, {"line": "N 1s", "atom": "N4", "which_is": "surface N bonded to 3 H and Ga", "atoms_like_it_with_itself": 1, "bond_lengths_ang": {"H": [1.02, 1.05, 1.06], "Ga": [1.97]}, "hydrogen_bonds": ["donated to N, 1.81 Å from the H", "donated to O, 1.67 Å from the H"], "height_over_the_clean_face's_outermost_heavy_atom_ang": 0.1, "binding_energy_eV": {"r²SCAN": 403.87, "HSE06": 403.97, "PBEsol": 403.77}, "shifts": [{"from": "the substrate's own line", "eV": {"r²SCAN": 2.8, "HSE06": 2.78, "PBEsol": 2.53}, "initial-state_part_in_r²SCAN_eV": 1.14, "final-state_part_in_r²SCAN_eV": 1.66}], "in_r²SCAN": {"bader_charge_without_and_with_the_hole_e": [-1.38, -1.32], "correction_for_the_hole's_images_already_included_eV": 3.77}}], "agreement_of_the_functionals": {"shifts_whose_sign_they_agree_on": 4, "shifts_whose_sign_they_disagree_on": 0, "their_mean_span": "0.10 eV, or 3% of the shifts' mean size"}, "clean_face's_top_atoms'_binding_energies_in_r²SCAN_eV": ["N bonded to 2 H and Ga, 0.0 Å deep: 401.96", "N bonded to H and 3 Ga, 1.8 Å deep: 401.97", "N bonded to 4 Ga, 2.7 Å deep: 401.12"], "structure": {"about": "In Å, with z along the outward normal. The atoms with lines are numbered, and the rest of the species and the slab's nearest atoms follow.", "cell_ang": [[10.845, 0.0, 0.0], [-4.937, 9.095, 0.0], [0.0, 0.0, 27.0]], "atoms": ["O1 0.00 0.00 0.00", "C2 1.04 0.32 0.62", "C3 1.35 -0.39 1.92", "N4 0.23 3.20 -0.68", "O 1.86 1.22 0.24", "H 1.17 -1.46 1.83", "H 0.67 -0.02 2.69", "H 2.37 -0.21 2.25", "H 0.41 4.04 -0.14", "H 0.89 2.45 -0.35", "H -0.74 2.85 -0.47", "H 1.67 0.93 -1.64", "Ga 0.21 3.56 -2.61", "H -1.08 -0.54 -1.66", "H -1.84 1.05 -0.29", "H -4.83 6.75 -0.14", "H -1.82 8.06 -0.12", "H 2.84 3.58 -0.45", "H -2.66 6.74 -0.55", "N -2.27 1.89 -0.67", "H -0.89 5.65 -1.74", "N 1.79 0.68 -2.64", "N -1.01 -0.83 -2.64", "N -0.70 5.26 -2.67", "N -0.87 2.22 -3.47", "N -4.72 5.96 -0.77", "N -1.87 7.33 -0.83", "N 1.92 3.73 -3.47", "N 3.35 4.41 -0.76", "H 4.42 2.54 -1.67", "H -3.07 2.13 -0.10", "Ga 0.07 0.52 -3.49"]}, "run_times": ["the ground state of a slab in VASP, in PBEsol and then r²SCAN and then HSE06, with its answer to a field (152 atoms): 1,817 s on 16 vCPUs (Intel Xeon).", "a core hole of a slab in VASP, in PBEsol and then r²SCAN and then HSE06, 4 runs (152 atoms): 1,191 to 1,825 s each on 16 vCPUs (AMD EPYC, Intel Xeon)."]}